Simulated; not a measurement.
{"formula": "MgMnCu4Al2", "space_group": "P4/mmm", "property": "magnetocrystalline anisotropy and orbital moments", "method": {"name": "r²SCAN with spin–orbit coupling, in the projected form, by second variation, summed by tetrahedra", "program": "dft", "known_error": "On 20 ferromagnetic metals in our tests, given their measured structures and orders, it had the measured easy direction for 16 and the anisotropy constant within a factor of two for 10, but another order can reverse its sign. r²SCAN has no unique form for spins that can tilt. On 60 random magnets with small cells, in the DFT code but with smearing, older PAW data and coarser k-meshes, the spin–orbit part in its multicollinear form, which we trust less, differed from the projected form's by a median of 21%, and had the other sign for 6. In the projected form, second variation came within 10% of self-consistent runs for 56 of the 58 of those that had both."}, "notes": ["The anisotropy is for 0 K, and includes the dipolar energy. We haven't tested the orbital moments against measurements.", "An element's sites are numbered as they come in the structure.", "The remaining notes are on the crystal's structure and ground state.", "r²SCAN can give a metal moments that are too large, or that the real one lacks, and can choose the wrong order."], "structure": {"cell": {"a": 4.238, "c": 5.95}, "sites": [["Mg", "1a", 0, 0, 0], ["Mn", "1d", 0.5, 0.5, 0.5], ["Cu", "4i", 0, 0.5, 0.2596], ["Al", "1b", 0, 0, 0.5], ["Al", "1c", 0.5, 0.5, 0]], "relaxed_in": "r²SCAN", "starting_structure": "a calculated one from the Open Quantum Materials Database"}, "values": {"anisotropy_constant_MJ_per_m3": -0.033, "anisotropy_energy_meV_per_magnetic_atom": -0.022, "easy_plane_at_right_angles_to": "c", "direction_is_clear_of_the_k_point_error": true, "field_that_turns_it_out_of_the_plane_T": 0.2, "spin_magnetisation_T": 0.42, "orbital_moments_μB": {"spins along c": {"Mn": 0.008, "Cu": 0.002}, "spins along a": {"Mn": 0.008, "Cu": 0.002}}}, "ground_state": {"method": "r²SCAN", "program": "dft", "energy_above_hull_meV_per_atom": 37, "magnetic_order": "ferromagnetic"}, "notes_on_the_results": {"notes": ["Spin–orbit coupling is added to the collinear state by second variation. In r²SCAN the spin moments within atomic spheres are Mn 3.77, Al2 −0.04 μB.", "The spins lie in the plane at right angles to c. Along c they cost 0.0220 meV per magnetic atom more, so K = −0.0330 MJ/m³, to within about 0.0039 from the k-points and how they are summed.", "In meV per magnetic atom, the energy along a less that along c is made of +0.0066 from spin–orbit coupling in second variation with smearing, −0.0042 from removing the smearing and −0.0244 from the dipolar fields between the atoms (without a sample's shape). Half the change in each element's spin–orbit energy is Mg −0.0008, Mn +0.0100, Cu −0.0031, Al +0.0000. That splits what two elements cause together equally between them, and would add up to the first part if second order were exact. The shares leave out what removing the smearing adds, so they are at best a rough guide to which element causes the anisotropy.", "Orbital moments are means over a site's atoms, projected on orthogonalised (Löwdin) atomic orbitals, in second variation, and positive where parallel to the atom's spin.", "As a magnet it has no easy axis, and so no magnetic hardness.", "The dipolar part is summed over the spin density of the run without spin–orbit coupling. It leaves out each atom's field on itself, taking an atom to be all the points that lie nearest to it. With touching spheres as the atoms, it would be −0.0249 meV per magnetic atom, in place of −0.0244.", "In its projected form, r²SCAN sees the spin density only along the direction that is being tested, so a tilt of the spins away from that direction has no exchange field.", "The finest k-mesh has 4,536 points. The directions' energies are summed on it by tetrahedra, which have no smearing but converge more slowly with the k-mesh. The density, the spin and orbital moments and the elements' shares have a Gaussian smearing of 0.1 eV. The PAW data and the cutoff, of 528 eV, are the defaults of the DFT code."]}, "run_times": {"this_property": ["r²SCAN single point (8 atoms, 567 k-points, spin-polarised): 12 s on 4 vCPUs (Intel Xeon).", "NumPy and SciPy, dipolar sum over the spin density: 3 s on 4 vCPUs (Intel Xeon).", "r²SCAN single point with force-theorem magnetic anisotropy, continued from the converged state (8 atoms, 567 k-points, 4,536-point k-mesh for the non-self-consistent bands, spin-polarised): 2.2 min on 4 vCPUs (Intel Xeon).", "Together these used 9.7 vCPU-minutes."]}}